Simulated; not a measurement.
{"formula": "La2O3", "space_group": "P-3m1", "property": "relaxed structure and ground state", "method": {"name": "rev-vdW-DF2", "program": "VASP 6.6.1", "in_general": "The crystal is relaxed with density functional theory in VASP, a plane-wave PAW code, using rev-vdW-DF2, a nonlocal van der Waals functional, with spin. DFT starts from a learned potential's guess (PET-MAD or PET-OMat) where that lies near the starting structure, and from the starting structure too where the guess goes far. A few collinear magnetic orders are tried wherever a moment survives, and the relaxation keeps the starting symmetry unless such an order lowers it. All this is at 0 K, for perfectly ordered crystals, without zero-point energy, spin–orbit coupling or a Hubbard U. VASP gives the energies, forces and stresses, and our own optimiser moves the atoms and the cell, with the stress corrected for the finite cutoff."}, "structure": {"cell": {"a": 3.928, "c": 6.096}, "sites": [["La", "2d", "1/3", "2/3", 0.2456], ["O", "1a", 0, 0, 0], ["O", "2d", "1/3", "2/3", 0.6459]], "relaxed_in": "rev-vdW-DF2", "starting_structure": "a calculated one from the Materials Project", "before_relaxation": {"space_group": "P-3m1", "cell": {"a": 3.931, "c": 6.112}, "sites": [["La", "2d", "1/3", "2/3", 0.2462], ["O", "1a", 0, 0, 0], ["O", "2d", "1/3", "2/3", 0.6459]]}}, "values": {"volume_Å3_per_atom": 16.29, "density_g_per_cm3": 6.64, "formation_energy_eV_per_atom": -3.594, "band_gap_eV": 3.78, "least_direct_gap_eV": 3.88, "magnetic_order": "none"}, "notes_on_the_results": {"notes": ["Relaxed La₂O₃: space group P-3m1, 5 atoms in the primitive cell, 16.29 Å³ per atom, 6.64 g/cm³", "Neighbours: La has 7 O (3 at 2.36, 1 at 2.44 and 3 at 2.72 Å). O1 has 6 La at 2.72 Å. O2 has 4 La (3 at 2.36 and 1 at 2.44 Å). The shortest La–La distance is 3.76 Å.", "Formation energy: −3.594 eV per atom, from double hcp La (space group P6_3/mmc) and O₂ molecules.", "Magnetism: no moments survive from a start with parallel spins.", "Band gap (rev-vdW-DF2): 3.78 eV, indirect, from L to K. The least direct gap is 3.88 eV, at K."]}, "run_times": {"this_calculation": ["VASP, rev-vdW-DF2 single point, 2 runs (5 atoms): 35 s (75 k-points, spin-polarised, light settings) and 36 s (288 k-points) on 16 vCPUs (AMD EPYC).", "The learned potential PET-OMat, finite-difference Hessian to precondition DFT's relaxation (5 atoms): 14 s on 4 vCPUs (AMD EPYC).", "VASP, rev-vdW-DF2 relaxation (5 atoms, 75 k-points, 3 steps): 57 s on 16 vCPUs (AMD EPYC).", "VASP, rev-vdW-DF2 single point with band energies (5 atoms, 144 k-points, bands at 199 k-points): 79 s on 16 vCPUs (AMD EPYC).", "Together these used 56 vCPU-minutes."]}}